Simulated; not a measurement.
{"formula": "MnFe6Ga6", "space_group": "Immm", "property": "dilute substitutional solute", "of": {"solute": "Cu"}, "method": {"name": "r²SCAN supercell, relaxed in a fixed cell and corrected for its strain", "program": "dft", "known_error": "In pure non-magnetic metals, plain r²SCAN missed 22 measured heats of solution by 0.13 eV on average and up to 0.5, 32 changes of volume by 0.6 Å³ and up to 3.8, with transition metals' the worst, and 18 bindings with a vacancy by 0.07 eV and up to 0.2, and all three heats at saturation were 0.3 to 0.7 eV too high; no compound was checked; no magnet was checked in this functional."}, "notes": ["One atom of Cu took the place of one of Fe or Mn or Ga in a ferromagnetic supercell of 52 atoms that repeats every 9.8 Å, and the atoms were relaxed in the fixed cell. Each of six unlike sites was calculated.", "An element's sites are numbered in the order in which the structure lists them.", "The remaining notes are on the crystal's structure and ground state.", "r²SCAN can give a metal moments that are too large, or that the real one lacks, and can choose the wrong order."], "caution": "Some of these results are doubtful; see the notes after them.", "structure": {"cell": {"a": 4.951, "b": 8.422, "c": 8.55}, "sites": [["Mn", "2a", 0, 0, 0], ["Fe", "4h", 0, 0.2536, 0.5], ["Fe", "8k", 0.25, 0.25, 0.25], ["Ga", "4g", 0, 0.3086, 0], ["Ga", "4i", 0, 0, 0.3364], ["Ga", "4j", 0.5, 0, 0.1699]], "relaxed_in": "r²SCAN", "starting_structure": "a calculated one from the Alexandria database"}, "values": {"replaces": "Fe", "site": ["Fe", "8k", 0.25, 0.25, 0.25], "heat_of_solution_from_its_element_eV": 0.38, "chemical_potential_of_the_replaced_atom_for_that_heat_from_its_element_eV": -0.17, "heat_of_solution_at_saturation_eV": 0.53, "change_of_volume_Å3_per_solute_atom": 1.6}, "ground_state": {"method": "r²SCAN", "program": "dft", "energy_above_hull_meV_per_atom": 0, "magnetic_order": "ferromagnetic"}, "notes_on_the_results": {"notes": ["Its heat of solution on Fe2 is 0.38 eV, counted from fcc Cu (space group Fm-3m). That is for the growth of the host that favours the solute most, with a chemical potential, counted from the element at 0 K, of −0.17 eV for Fe, in equilibrium with solid MnGa from the Materials Project and solid FeGa₃ from the Materials Project. The heat would be 0.39 eV on Fe1, 0.57 eV on Mn, 0.95 eV on Ga3, 0.95 eV on Ga2 and 0.96 eV on Ga1, in the growth that favours each. So those differences needn't be site preferences. The Cu prefers the site of Fe2 to that of Mn by 0.32 eV where the host is grown poorest in Fe, the site of Fe2 to that of Mn by 0.15 eV where it is poorest in Mn, and the site of Fe2 to that of Mn by 0.33 eV where it is poorest in Ga. At saturation the heat on Fe2 is 0.53 eV, with chemical potentials, counted from the elements at 0 K, of −0.17 eV for Cu and −0.20 eV for Fe, in equilibrium with solid Fe₃Ga₄ from the Materials Project, solid MnGa from the Materials Project and solid Cu₁₀Ga₇ (structure by analogy). That heat depends on how stable solid Cu₁₀Ga₇ really is, for which only a predicted structure was used. The higher the heat at saturation, the less dissolves.", "With the Cu on Fe2, relaxing moves the nearest atoms: 4 Fe by 0.03 Å outwards; 6 Ga by 0.01 Å outwards on average. The Cu stays on the site, and as nearest neighbours has 4 Fe at 2.51 Å and 6 Ga at 2.52 to 2.58 Å. By the cell's stress and the host's bulk modulus, each atom of Cu would swell the crystal by 1.6 Å³, or 11% of a mean atom's volume. The Cu has next to no moment. It changes the crystal's net moment by −1.94 μB.", "On Fe1 the Cu would change the volume by +1.6 Å³, and has 4 Fe at 2.50 Å and 6 Ga at 2.53 to 2.57 Å. On Mn it would change the volume by +3.0 Å³, ends 0.68 Å off the site, and has 5 Ga at 2.40 to 2.62 Å and 4 Fe at 2.85 Å. On Ga3 it would change the volume by −2.9 Å³, and has 6 Fe at 2.54 to 2.58 Å, 3 Ga at 2.72 to 2.92 Å and 2 Mn at 2.75 Å. On Ga2 it would change the volume by −3.3 Å³, and has 6 Fe at 2.55 to 2.58 Å, 3 Ga at 2.63 to 2.82 Å and 1 Mn at 2.69 Å.", "No site between the atoms was calculated. Each cell was relaxed again after the Cu had been pushed 0.3 Å off its place, so that no symmetry could hold it. That lowered the cell's energy by 0.09 eV for the lone Cu on Mn, and the results above are for that form. A lower form may still have been missed. Zero-point motion and the entropy of vibrations are left out."]}, "run_times": {"this_property": ["Choice of a supercell: 2 s on 16 vCPUs (AMD EPYC).", "r²SCAN single point (13 atoms, 864 k-points, spin-polarised): 62 s on 4 vCPUs (AMD EPYC 9R45).", "r²SCAN single point, 23 runs (spin-polarised): from 20 s (52 atoms, 3×3×3 k-mesh) to 17 min (52 atoms, 6×6×6 k-mesh) on 16 vCPUs, summing to 88 min.", "r²SCAN relaxation in a fixed cell, 19 runs (52 atoms, 3×3×3 k-mesh, spin-polarised): from 65 s to 6.0 min (both of those: 5 steps) on 16 vCPUs, summing to 59 min.", "Together these used 39 vCPU-hours.", "Its runs, timed or not, include those on the perfect crystal, but not any shared ones behind its elements' energies and its competing phases."]}}